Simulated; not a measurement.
{"material": "amorphous Al₄₅La₃₂Hf₂₃ oxide", "nominal_atomic_percent": {"Al": 17.21, "Hf": 8.8, "La": 12.24, "O": 61.76}, "how_its_cells_were_made": "The learned potential PET-MAD-S 1.6 cooled 6 melts of about 102 atoms (starting temperature 4100 to 4500 K) at 90 to 98 K/ps, with its pressure corrected to DFT's, to 45% of their starting temperature, and then to 300 K in a few ps. VASP, in r²SCAN+rVV10 without spin, then relaxed each glass's atoms and volume at 0 K. Springs kept the hot anions from pairing. So fast a quench leaves more disorder than a real glass has, and the composition may really crystallise or unmix.", "cell": "Number 4 of 6. One cell's values scatter about the glass's.", "atoms_in_the_cell": {"Al": 17, "Hf": 9, "La": 13, "O": 63}, "structure": {"method": "A learned potential's quench, last relaxed in r²SCAN+rVV10 by our DFT code.", "cubic_cell_side_angstrom": 11.23, "positions_angstrom": {"Al": [[6.28, 6.46, 9.12], [9.88, 3.12, 10.56], [4.85, 2.13, 5.87], [9.08, 1.82, 7.5], [2.96, 0.79, 0.87], [8.5, 5.97, 11.0], [9.19, 6.57, 8.25], [4.12, 8.44, 7.97], [1.49, 9.69, 7.15], [8.49, 2.19, 1.65], [0.8, 7.52, 8.58], [0.29, 4.06, 1.97], [7.81, 2.04, 4.65], [1.13, 5.54, 10.59], [2.91, 3.04, 3.45], [3.76, 5.75, 4.83], [4.13, 10.41, 5.81]], "Hf": [[9.87, 9.64, 7.57], [6.83, 7.82, 1.41], [8.52, 10.98, 11.04], [0.07, 4.0, 8.04], [9.27, 6.62, 3.36], [11.01, 0.6, 1.91], [5.14, 10.12, 10.94], [10.49, 3.1, 4.39], [3.29, 3.58, 0.23]], "La": [[6.59, 2.82, 10.21], [9.33, 10.23, 4.28], [1.1, 9.49, 11.17], [6.18, 4.43, 2.81], [2.94, 1.27, 8.8], [5.31, 0.68, 3.2], [0.78, 6.3, 5.62], [6.79, 10.82, 7.81], [3.62, 4.77, 8.06], [7.24, 4.46, 6.76], [3.52, 6.69, 1.72], [6.6, 7.7, 5.25], [1.69, 9.32, 3.61]], "O": [[2.04, 1.96, 11.09], [1.74, 0.03, 1.88], [3.08, 10.76, 10.66], [4.89, 8.95, 6.45], [10.66, 1.18, 3.9], [10.58, 11.02, 0.04], [9.4, 4.95, 7.65], [3.5, 2.3, 1.95], [9.51, 0.25, 6.93], [5.3, 0.44, 6.1], [2.33, 8.14, 7.59], [6.15, 4.73, 8.81], [10.75, 7.62, 4.12], [3.67, 2.01, 4.61], [4.84, 9.73, 8.95], [8.67, 1.79, 10.98], [6.26, 2.84, 4.94], [8.12, 5.84, 4.73], [10.42, 2.81, 1.22], [7.45, 0.39, 4.33], [11.16, 4.32, 10.17], [5.74, 6.83, 2.8], [1.05, 7.27, 10.3], [0.23, 9.66, 5.97], [1.02, 5.79, 8.12], [5.35, 5.76, 5.6], [10.88, 9.98, 2.59], [8.51, 4.25, 10.87], [8.87, 0.47, 1.89], [2.77, 10.79, 6.87], [2.0, 8.32, 1.66], [7.98, 8.31, 3.26], [8.96, 2.64, 5.87], [10.51, 4.89, 3.19], [1.15, 3.17, 3.26], [4.84, 4.66, 0.94], [10.48, 7.58, 7.54], [1.44, 5.01, 1.1], [6.74, 2.5, 1.58], [3.91, 10.23, 4.11], [9.52, 6.8, 9.93], [2.81, 7.11, 4.17], [8.6, 2.95, 3.34], [6.57, 0.22, 10.15], [1.77, 3.02, 8.16], [0.08, 3.99, 5.96], [8.27, 9.19, 6.37], [4.69, 6.98, 8.65], [4.97, 8.35, 0.66], [4.64, 0.14, 1.17], [7.47, 6.86, 7.83], [4.31, 2.69, 10.08], [6.9, 6.75, 10.77], [8.47, 6.4, 1.49], [2.67, 5.12, 5.99], [4.53, 2.74, 7.41], [0.54, 9.53, 8.66], [7.21, 9.67, 0.7], [7.41, 1.95, 7.97], [3.78, 4.6, 3.47], [8.78, 10.06, 9.21], [2.78, 5.1, 10.24], [10.08, 2.48, 8.79]]}}, "density": {"method": "The volume that VASP's r²SCAN+rVV10 gave after the learned potential's quench.", "known_error": "It was 4% from the measured density (root mean square) in 45 oxide glasses and dense films.", "g_per_cm3": 5.72}, "thermal_conductivity": {"method": "Calculated by the harmonic theory of Allen and Feldman, in r²SCAN+rVV10 without spin, by our plane-wave PAW DFT code. That relaxed the cell's atoms again at its volume, to 0.003 eV/Å, and found its force constants by perturbation theory, at 500 eV and Γ. They were interpolated to 4×4×4 wavevectors, with the long-ranged forces of the Born charges. A mode's diffusivity sums its couplings to the others by the heat flux, and we gave that sum's delta function a Gaussian's standard deviation of 1.1 meV, which is four spacings of the lower half of the modes. The modes have Bose–Einstein statistics, and the structure is frozen at every temperature. Anharmonicity, the long free paths of sound waves, any electrons' heat and a film's interfaces are left out.", "known_error": "It usually reads low, and it failed its check on films. For about 55 bulk oxide glasses at room temperature, it gave a median 0.8 of the measured value, and 0.65 to 1.1 for eight in ten. About a quarter of those were measured as diffusivities, which we multiplied by our own heat capacities. For 19 oxide and nitride films the median was 0.8 too, but that range was 0.5 to 1.6, and it predicted the changes between one laboratory's films no better than assuming none. In–Zn and In–Ga–Zn oxides read 0.45 to 0.75, and no oxide of Hf or Zr could be checked. Other temperatures are nearly unchecked, and the cold values can be much lower still, as Si₃N₄'s was at 100 K.", "at_300_k_w_per_m_k": 0.728, "along_x_y_and_z_at_300_k_w_per_m_k": [0.776, 0.699, 0.711], "by_temperature_w_per_m_k": {"100 K": 0.36, "150 K": 0.5, "200 K": 0.602, "250 K": 0.676, "300 K": 0.728, "400 K": 0.795, "500 K": 0.833, "600 K": 0.855}}, "dielectric_response": {"method": "Perturbation theory in r²SCAN+rVV10 by our DFT code, on a shifted 2×2×2 mesh, with the ions' part from the harmonic modes at Γ. One soft mode can dominate that part in a cell.", "known_error": "These weren't themselves checked against measurements. In 356 oxide cells both constants were a median 2% above those of a method in VASP, whose static constant erred by about 25% against measured oxides. That one was 1.6 to 1.8 times too high for five of nine films with much La or Zr, and only 0.4 to 0.6 of the four highest measured constants, those of Nb₂O₅, SrTa₂O₆, LaLuO₃ and a bismuth borate.", "electronic_dielectric_constant": 3.57, "static_dielectric_constant": 15.3, "mean_born_charges_e": {"Al": 2.7, "Hf": 4.63, "La": 4.05, "O": -2.23}}, "run_times": ["r²SCAN+rVV10 relaxation, perturbation theory with a field and Allen–Feldman sums in our DFT code (102 atoms): 673 s on 16 vCPUs (AMD EPYC)."]}